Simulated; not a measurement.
{"formula": "Ag2In8Ga", "space_group": "C2/m", "property": "electric field gradients and quadrupole couplings", "method": {"name": "r²SCAN", "program": "dft", "known_error": "In our tests on 74 crystals, 83 quadrupole couplings of various elements lay typically 10% from the measured ones, and within 25% four times in five, though small ones can be far off."}, "notes": ["The gradients are for atoms at rest. Vzz is the tensor's principal value of largest size. A coupling is the size of eQVzz/h, for the isotope's tabulated quadrupole moment Q (Stone, IAEA, INDC(NDS)-0833, 2021). A site's number counts its element's sites in the structure's order.", "Spin–orbit coupling is left out, which can move the gradients at and beside In. In our tests it moved some heavy elements' by next to nothing, and Bi's in Bi₂Se₃ by over half."], "caution": "Some of these results are doubtful; see the notes after them.", "structure": {"cell": {"a": 20.7, "b": 4.39, "c": 5.961, "beta": 84.32}, "sites": [["Ag", "4i", 0.2687, 0, 0.8527], ["In", "4i", 0.0954, 0, 0.6325], ["In", "4i", 0.1411, 0, 0.124], ["In", "4i", 0.2983, 0, 0.3622], ["In", "4i", 0.4629, 0, 0.7289], ["Ga", "2a", 0, 0, 0]], "relaxed_in": "r²SCAN", "starting_structure": "a calculated one from the Alexandria database"}, "values": {"sites": {"Ag": {"Vzz_1e21_V_per_m2": 3.82, "asymmetry": 0.32}, "In1": {"Vzz_1e21_V_per_m2": -7.12, "asymmetry": 0.04, "isotope": "115In", "quadrupole_coupling_size_MHz": 133, "highest_NQR_line_MHz": 22.2}, "In2": {"Vzz_1e21_V_per_m2": 5.19, "asymmetry": 0.77, "isotope": "115In", "quadrupole_coupling_size_MHz": 97.0, "highest_NQR_line_MHz": 15.4}, "In3": {"Vzz_1e21_V_per_m2": 2.44, "asymmetry": 0.03, "isotope": "115In", "quadrupole_coupling_size_MHz": 45.5, "highest_NQR_line_MHz": 7.58}, "In4": {"Vzz_1e21_V_per_m2": 6.09, "asymmetry": 0.06, "isotope": "115In", "quadrupole_coupling_size_MHz": 114, "highest_NQR_line_MHz": 18.9}, "Ga": {"Vzz_1e21_V_per_m2": 4.09, "asymmetry": 0.36, "Vzz_axis": "towards a neighbouring In", "isotope": "69Ga", "quadrupole_coupling_size_MHz": 16.9, "highest_NQR_line_MHz": 8.63}}}, "ground_state": {"method": "r²SCAN", "program": "dft", "energy_above_hull_meV_per_atom": 54, "magnetic_order": "none"}, "notes_on_the_results": {"notes": ["At Ga, a coarser mesh of k-points changes the gradient by 9%.", "By Löwdin's projections, Ga's p orbital along the axis of Vzz holds 0.65 electrons, and the two across it 0.76 each on average. These counts move charge from anions to cations, so they compare only between sites with like neighbours, and to about 0.03 electron. In our tests an imbalance of under 0.2 electron followed the gradient poorly.", "At Ag, In1, In2, In3 and In4, a coarser mesh of k-points may change the gradient by up to a quarter, or by 0.04 × 10²¹ V/m² where it is small."]}, "run_times": {"this_property": ["r²SCAN single point with electric field gradients, 2 runs (11 atoms): 13 s (720 k-points) and 13 s (336 k-points) on 16 vCPUs (AMD EPYC).", "r²SCAN single point (11 atoms, 336 k-points): 16 s on 16 vCPUs (AMD EPYC).", "Together these used 11 vCPU-minutes."]}}